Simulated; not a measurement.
{"formula": "Ba2HoTaO6", "space_group": "Fm-3m", "property": "band gap under pressure", "method": {"name": "r²SCAN, from cells of slightly less and more volume with the shape and atoms relaxed, at 0 K", "program": "our DFT code", "known_error": "In our tests of r²SCAN on nine mostly stiff crystals without moments, the gap's dE/d ln V was on average 1.0 eV from the measured one and its dE/dP 7 meV per GPa, though a soft crystal's error per GPa can be many times that; none of those tests used our PAW files with 4f in the core."}, "notes": ["With 4f held in the core, the band edges are those of the other electrons, and the real crystal may have a 4f level between them.", "The slopes leave out spin–orbit coupling, which can change them.", "The remaining notes are on the crystal's structure and ground state.", "Ho is calculated as trivalent, with its 4f electrons held in the core, so their moment and levels are left out. Its PAW file is pslibrary's, regenerated with an added f projector that was set by agreement with VASP.", "The gap in r²SCAN is usually too narrow, but the 4f levels that are left out, above all Pr's and Tb's, can really lie inside a wide gap, and make the real one narrower still.", "With spin–orbit coupling a gap in r²SCAN is usually too narrow, so it needn't be nearer the real one than the gap without.", "The ground state's values with spin–orbit coupling are our DFT code's without it, plus the changes that VASP finds in r²SCAN, since our DFT code can't add it with our PAW files that hold 4f electrons in the core."], "caution": "The crystal's structure or ground state is in some doubt; see the notes after the results.", "values": {"gap_slope_with_pressure_meV_per_GPa": 14.0, "gap_slope_with_log_volume_eV": -2.18, "least_direct_gap_slope_with_log_volume_eV": -2.18, "hydrostatic_bulk_modulus_GPa": 156}, "structure": {"cell": {"a": 8.438}, "sites": [["Ba", "8c", 0.25, 0.25, 0.25], ["Ho", "4a", 0, 0, 0], ["Ta", "4b", 0.5, 0.5, 0.5], ["O", "24e", 0.2637, 0, 0]], "relaxed_in": "r²SCAN", "starting_structure": "a calculated one from the Materials Project"}, "ground_state": {"method": "r²SCAN", "program": "our DFT code", "energy_above_hull_meV_per_atom": 0, "band_gap_eV": 4.01, "band_gap_with_spin_orbit_eV": 3.9, "magnetic_order_without_4f_moments": "none"}, "notes_on_the_results": {"notes": ["With 2% less and more volume (steps of 0.02 in ln V), and the shape and atoms relaxed, the pressure changes by +3.26 and −2.97 GPa, which is a bulk modulus of 156 GPa.", "The r²SCAN gap changes by +44 meV when squeezed and by −44 meV when stretched, so dE/d ln V is −2.18 eV and dE/dP is 14.0 meV per GPa.", "The gap stays direct, so the least direct gap has nearly the same slope.", "The remaining notes are on the crystal's structure and ground state.", "The ground state's band edges weren't searched for again with spin–orbit coupling, so its gap with that may be too wide."]}, "run_times": {"this_property": ["Our DFT code, r²SCAN relaxation in a fixed cell, 3 runs (10 atoms, 7×7×7 k-mesh): from 10 s (1 step) to 15 s (3 steps) on 4 vCPUs (AMD EPYC), summing to 40 s.", "Our DFT code, r²SCAN single point with band energies, 3 runs (10 atoms, 4×4×4 k-mesh, bands at 22 k-points): 8 s each on 4 vCPUs (AMD EPYC), summing to 24 s.", "Together these used 4.3 vCPU-minutes."]}}